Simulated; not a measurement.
{"formula": "VNiZn", "space_group": "Pmmn", "property": "magnetic ground state among collinear orders", "method": {"name": "r²SCAN", "program": "dft", "known_error": "On metals of V to Ni other than oxides and halides in our tests, it told rightly whether a magnet has a net moment or is an antiferromagnet in 82 of 96, made strong magnets' net moments 14% too large on average, and gave moments to 13 of 22 that have no magnetic order. Its competing phases and elements may have used any of our builds. Put on one zero, their energies agreed within 0.13 meV per atom in nine of ten, but about one magnetic run in fifty ended in another state."}, "notes": ["The moments are spins alone, and a site's is that within a sphere whose radius is about 0.4 of its atom's shortest bond.", "Plain r²SCAN's moments in the antiferromagnetic metals that we tested were about right where the measured ones are large, but 1 to 2 μB too high where those are about 2 μB or less. Plain r²SCAN also gives moments, small or large, to many metals that have no magnetic order."], "caution": "Some of these results are doubtful; see the notes after them.", "values": {"magnetic_order": "antiferromagnetic", "kind_of_order_is_decided_in_this_method": false, "net_moment_μB_per_formula_unit": 0.0, "site_moments_μB": {"V": [0.49, -0.49], "Ni": [0.03, -0.03]}, "list_of_orders": [{"order": "spins opposed in none of the V–V pairs at 2.56 Å and all at 7.36 Å (0.4 μB on V)", "energy_meV_per_magnetic_atom": -0.9}, {"order": "parallel spins (0.3 μB on V)", "energy_meV_per_magnetic_atom": 0}, {"order": "spins opposed in half of the V–V pairs at 2.56 Å and half at 7.36 Å (0.3 μB on V)", "energy_meV_per_magnetic_atom": 9.2}, {"order": "spins opposed in all of the V–V pairs at 2.56 Å and none at 7.36 Å (0.3 μB on V)", "energy_meV_per_magnetic_atom": 11.1}, {"order": "the ground state's order (spins opposed in all of the V–V pairs at 2.56 Å and all at 7.36 Å)", "energy_meV_per_magnetic_atom": 12.2}]}, "structure": {"origin_choice": 2, "cell": {"a": 2.817, "b": 3.09, "c": 8.523}, "sites": [["V", "2a", 0.25, 0.25, 0.0887], ["Ni", "2a", 0.25, 0.25, 0.7537], ["Zn", "2a", 0.25, 0.25, 0.4096]], "relaxed_in": "r²SCAN", "starting_structure": "a calculated one from the Alexandria database"}, "ground_state": {"method": "r²SCAN", "program": "dft", "energy_above_hull_meV_per_atom": 55}, "notes_on_the_results": {"notes": ["By their coarse meshes of k-points, the list's energies can be several meV off.", "The crystal's relaxation began in space group P4/nmm with 6 atoms in the primitive cell, and didn't keep that symmetry.", "The magnetic order is undecided, since the lowest states are too close to rank with confidence. One of them has a net moment of 0.3 μB per formula unit, and the values are for another. Spins are opposed in all of the V–V pairs at 2.58 Å and in none at 2.82 Å. The spins form alternating (010) layers, 1.5 Å apart. In the usual tetragonal axes of the undistorted crystal, they are (100) layers. DFT often gives a metal weak moments that the real one lacks, so this one's may not be real.", "This is the lowest state found from seven collinear starts. The list's distances and energies, per V, are from rougher runs with fewer k-points, on the structure to which parallel spins first relaxed. With the two compared states relaxed and with the full k-points, this state lies 2.3 meV per V below parallel spins. The order that is lowest in the list ends 11.7 meV per V above this one. It seems to lack the change of structure that this one has. So that difference may be no coupling of the spins, and the pattern of the opposed spins is in doubt. The list leaves out the state without moments, which lies at +14.5.", "This order ends lower than in the list, after a relaxation that strains the crystal by up to 4.8%.", "Parallel spins gain 8.5 meV per V by a distortion that changes the crystal's symmetry, to which an opposed order led, and the comparison allows for that."]}}